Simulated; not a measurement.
{"formula": "Lu5Au2Te2", "space_group": "Cmce", "property": "orbital make-up of the electronic states", "method": {"name": "r²SCAN+rVV10, with Löwdin's projections of the states", "program": "our DFT code", "known_error": "In our tests on 61 crystals, our DFT code and VASP agreed within 0.05 eV on a centre and 1 point on a share nine times in ten, but another choice of orbitals often changes a share by 10 to 60% of itself, and typically moves a centre by 0.1 eV, or by 0.3 for an early metal's d and 0.7 for a metal's p."}, "notes": ["Our DFT code projects the states on free atoms' orbitals, made orthogonal by Löwdin's method, and our own script averages over energy, so counts and shares are approximate.", "A shell's centre is the mean energy of the middle 80% of its filled states, over all its element's atoms, and its marks are the means around their 10% and 90% points. Its count includes its share of the bonds, so a formally empty shell has one too.", "Energies are from the Fermi level, and states are counted down to −12 eV, or −17 for Lu 5d, Te 5s and Te 5p. A shell may have gaps between its marks, so its centre is a mean and needn't be a level. Weight in a distant band can pull a mark far out, and the centre too.", "Densities of states are of both spins, and are converged to about 5%, except beside narrow peaks and in dips. Those at the Fermi level are averaged over about 0.1 eV, so beside a steep edge they take in its tail.", "The rest of the states lies in shells that aren't named, such as most elements' outer s, or in no orbital, as between the atoms. Most metals' empty p shells aren't projected on, so their neighbours' counts and shares take in part of that weight.", "The d shell of Lu is wide enough to take in part of the neighbours' states, so its weight in the filled states and at the Fermi level can be too high.", "r²SCAN puts Lu's filled 4f levels too high, so their centre is too shallow.", "These states are calculated without spin–orbit coupling, which would split Au 5d, Lu 4f and Te 5p."], "structure": {"cell": {"a": 15.061, "b": 7.745, "c": 7.729}, "sites": [["Lu", "4a", 0, 0, 0], ["Lu", "16g", 0.1215, 0.1614, 0.3399], ["Au", "8f", 0, 0.1373, 0.6352], ["Te", "8d", 0.208, 0, 0]], "relaxed_in": "r²SCAN+rVV10", "starting_structure": "a measured one from the Crystallography Open Database"}, "values": {"filled_shells": {"Lu 5d": {"electrons_per_atom": 2.2, "centre_eV": -2.6, "lower_mark_eV": -7.0, "upper_mark_eV": -0.2}, "Lu 4f": {"electrons_per_atom": 14.0, "centre_eV": -5.41, "lower_mark_eV": -5.6, "upper_mark_eV": -5.1}, "Au 5d": {"electrons_per_atom": 9.4, "centre_eV": -5.34, "lower_mark_eV": -6.1, "upper_mark_eV": -4.5}, "Te 5s": {"electrons_per_atom": 1.6, "centre_eV": -12.47, "lower_mark_eV": -12.8, "upper_mark_eV": -10.7}, "Te 5p": {"electrons_per_atom": 4.5, "centre_eV": -4.12, "lower_mark_eV": -5.7, "upper_mark_eV": -2.4}}, "states_at_the_fermi_level_per_eV_per_atom": 0.75, "mean_states_per_eV_per_atom_in_ranges_from_the_fermi_level": {"−1.5 to 0 eV": 0.55, "−0.3 to 0 eV": 0.94, "0 to 0.3 eV": 0.37, "0 to 1.5 eV": 0.65}, "shares_at_the_fermi_level_percent": {"Lu 5d": 75, "Te 5p": 3, "Au 5d": 2, "the rest": 20}, "states_at_the_fermi_level_per_eV_per_atom_of_its_element": {"Lu 5d": 1.02, "Lu 4f": 0.002, "Au 5d": 0.06, "Te 5s": 0.015, "Te 5p": 0.086}}, "ground_state": {"method": "r²SCAN+rVV10", "program": "our DFT code", "energy_above_hull_meV_per_atom": 0, "magnetic_order": "none"}, "notes_on_the_results": {"notes": ["Within 1.5 eV of the Fermi level the density of states, per eV and atom and averaged over about 0.1 eV, is highest (1.24) at +1.30 eV. It stays above half of that from +0.68 to +1.48 eV. Within 1.5 eV of the Fermi level it is lowest (0.089) at +0.30 eV."]}, "run_times": {"this_property": ["Our DFT code, r²SCAN+rVV10 single point with density of states (18 atoms, 5×5×5 k-mesh, 900-point k-mesh for the density of states): 1.9 min on 16 vCPUs (AMD EPYC)."]}}